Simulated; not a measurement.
{"formula": "TlBiTe2", "space_group": "R-3m", "property": "lattice thermal conductivity", "of": {"temperature_K": 300}, "method": {"name": "the phonons' Boltzmann equation with three-phonon, four-phonon and isotope scattering, and wave-like tunnelling between branches, on forces from r²SCAN+rVV10", "program": "The DFT code, phono3py 4.13 and FourPhonon 1.3, with our own scripts for the force constants", "known_error": "In our test of r²SCAN near 300 K on 44 crystals that are bonded in three dimensions, it lay typically 13% above single crystals' measured values and 50% above polycrystals', and one in ten was off by a factor of 2."}, "notes": ["The conductivity is a mean over directions, for the perfect lattice as it is at 0 K, whether or not that survives to this temperature.", "The force constants were fitted to the forces in 108 randomly displaced supercells, with Born charges found by perturbation theory with r²SCAN.", "The strongest bonds set the cubic forces' share, which says little of a loosely held atom.", "The carriers' medians are weighted by the heat that each mode carries, and that of the free path needn't be the product of the other two. These medians follow whichever modes still carry the heat, so more scattering can raise them.", "Branches are counted from the lowest at each wavevector.", "The phonons' mesh has 3,969 wavevectors, and a listed mode's share of the heat is that of all its equivalent wavevectors together. The modes nearest Γ also stand for the longer waves that the mesh misses, so their shares, and those of the lowest frequencies, depend on the mesh. The four-phonon rates are sampled at random, so the lifetime and share of a mode that is scattered mostly that way can be far off.", "Tunnelling between branches is in the conductivity, and is left out of the shares of the heat and of the medians.", "Wavevectors q are in the reciprocal axes of the conventional cell.", "The vibrations are calculated without spin–orbit coupling, which can shift them with such heavy atoms.", "The remaining notes are on the crystal's structure and ground state.", "Without spin–orbit coupling, the gap in r²SCAN+rVV10 of a compound of Pb, Bi or Po can be far wider than the real one, as it is in PbTe and Bi₂Te₃.", "With spin–orbit coupling a gap in r²SCAN+rVV10 is usually too narrow, so it needn't be nearer the real one than the gap without."], "structure": {"cell": {"a": 4.522, "c": 23.504}, "sites": [["Tl", "3a", 0, 0, 0], ["Bi", "3b", 0, 0, 0.5], ["Te", "6c", 0, 0, 0.242]], "relaxed_in": "r²SCAN+rVV10", "starting_structure": "a calculated one from the Materials Project"}, "values": {"conductivity_W_per_m_K": 1.2, "conductivity_by_axis_W_per_m_K": {"a": 1.3, "b": 1.3, "c": 1.1}, "isotopically_pure_conductivity_W_per_m_K": 1.2, "conductivity_in_100_nm_grains_W_per_m_K": 1.1, "conductivity_by_axis_within_one_100_nm_grain_W_per_m_K": {"a": 1.1, "b": 1.1, "c": 0.93}, "frequency_below_which_heat_is_carried_in_100_nm_grains_cm-1": {"50%": 31, "90%": 89}, "percent_of_heat_by_the_lowest_three_branches_in_100_nm_grains": 71, "lattice_thermal_diffusivity_mm2_per_s": 1.1, "isochoric_heat_capacity_MJ_per_m3_K": 1.18, "heat_carriers": {"median_free_path_nm": 9.6, "median_speed_km_per_s": 1.3, "median_lifetime_ps": 6.9, "percent_of_heat_capacity_that_carries_half_the_heat": 4.2}, "frequency_below_which_heat_is_carried_cm-1": {"50%": 29, "90%": 85}, "percent_of_heat_by_frequency_cm-1": {"0 to 20": 29, "20 to 40": 47, "40 to 60": 10, "60 to 80": 3, "80 to 100": 6, "100 to 120": 5}, "percent_of_heat_by_branch": {"1": 35, "2": 23, "3": 17, "4": 4, "5": 5, "6": 2, "7 to 12": 13}, "modes_that_carry_the_most_heat": [{"branch": 1, "at": "q = (0, 1/21, 1/3)", "equivalent_wavevectors": 6, "frequency_cm-1": 8, "speed_km_per_s": 1.5, "lifetime_ps": 130, "percent_of_heat": 2.0}, {"branch": 1, "at": "q = (1/21, 0, 1/3)", "equivalent_wavevectors": 6, "frequency_cm-1": 7, "speed_km_per_s": 1.5, "lifetime_ps": 120, "percent_of_heat": 1.8}, {"branch": 3, "at": "q = (1/21, 0, 0)", "equivalent_wavevectors": 6, "frequency_cm-1": 12, "speed_km_per_s": 3.2, "lifetime_ps": 25, "percent_of_heat": 1.8}, {"branch": 3, "at": "q = (0, 0, 1/3)", "equivalent_wavevectors": 2, "frequency_cm-1": 11, "speed_km_per_s": 2.3, "lifetime_ps": 95, "percent_of_heat": 1.5}, {"branch": 2, "at": "q = (1/21, 0, 0)", "equivalent_wavevectors": 6, "frequency_cm-1": 7, "speed_km_per_s": 2.1, "lifetime_ps": 42, "percent_of_heat": 1.3}, {"branch": 1, "at": "q = (1/21, 0, 0)", "equivalent_wavevectors": 6, "frequency_cm-1": 7, "speed_km_per_s": 2.0, "lifetime_ps": 48, "percent_of_heat": 1.2}, {"branch": 2, "at": "q = (1/21, 1/21, 1/3)", "equivalent_wavevectors": 12, "frequency_cm-1": 13, "speed_km_per_s": 1.9, "lifetime_ps": 26, "percent_of_heat": 1.0}, {"branch": 3, "at": "q = (0, 1/21, 1/3)", "equivalent_wavevectors": 6, "frequency_cm-1": 16, "speed_km_per_s": 2.5, "lifetime_ps": 20, "percent_of_heat": 0.9}], "heat_capacity_weighted_anharmonic_linewidth_percent_of_frequency": 4.0, "cubic_forces_at_classical_thermal_displacements_percent_of_harmonic": 26, "four_phonon_percent_of_heat_carrying_phonons_scattering": 16, "tunnelling_percent_of_conductivity": 11}, "ground_state": {"method": "r²SCAN+rVV10", "program": "dft", "energy_above_hull_meV_per_atom": 0, "magnetic_order": "none"}, "notes_on_the_results": {"notes": ["The conductivity would be 19% higher without four-phonon scattering, and unchanged in the relaxation-time approximation.", "Our own correction for the longest sound waves, which phono3py's mesh samples poorly, gives 5% of the conductivity.", "The grains' walls are taken to scatter every phonon. The conductivity in grains includes 0.13 W/(m K) of tunnelling, which was calculated again with the walls' scattering added to the modes' widths. The values by axis within one grain include tunnelling.", "Tunnelling isn't calculated again for the mean values without four-phonon scattering and with one isotope of each element, but is held at 0.13 W/(m K).", "By the fitted force constants, the lowest optical mode at Γ is 46 cm⁻¹, moving the atoms mostly perpendicular to c, with 67% of its kinetic energy on Tl and 26% on Bi; and the lowest mode of the waves that double the cell, at q = (0, 1/2, 1), is 26 cm⁻¹, moving the atoms mostly along c, with 50% of its kinetic energy on Tl, 31% on Bi and 20% on Te. Under 40 cm⁻¹ the fit can be off by tens of cm⁻¹, and can hide a weak instability. A mode can be low because its atoms are heavy, so these shares needn't show which atom is held most loosely.", "A separate calculation of its harmonic spectrum, by frozen waves, found no imaginary mode at its own wavevectors."]}, "run_times": {"this_property": ["Drawing of randomly displaced supercells: 1 s on 4 vCPUs (Intel Xeon).", "r²SCAN+rVV10 single point, 112 runs: from 6 s (16 atoms, 3×3×3 k-mesh) to 29 s (32 atoms, 18 k-points) on 16 vCPUs (AMD EPYC), summing to 29 min.", "r²SCAN DFPT permittivity and Born charges with their ground state (4 atoms, 256 k-points, further k-points of its own for the field's response): 40 s on 16 vCPUs (Intel Xeon).", "phono3py and FourPhonon, phonon Boltzmann transport with three-phonon scattering and randomly sampled four-phonon processes, after a fit of force constants to given forces (4 atoms, 3,969 three-phonon q-points): 3.6 min on 16 vCPUs (AMD EPYC).", "Together these used 8.9 vCPU-hours."]}}